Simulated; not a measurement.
{"formula": "Y3Ga3Al2O12", "space_group": "Ia-3d", "property": "band gap", "method": {"name": "HSE06, without phonons or spin–orbit coupling, but for the values that name the coupling", "program": "dft", "known_error": "In our tests on crystals other than halides to which it gave 4 to 6 eV, HSE06 missed 14 measured band gaps by 0.4 eV on average, nearly always too narrow, and 28 edges of absorption by as much, either way."}, "values": {"band_gap_eV": 5.74, "gap_type": "direct", "valence_top_at": "Γ", "conduction_bottom_at": "Γ", "least_direct_gap_eV": 5.74, "band_gap_with_spin_orbit_eV": 5.73}, "structure": {"cell": {"a": 12.157}, "sites": [["Y", "24c", 0.125, 0, 0.25], ["Ga", "24d", 0.375, 0, 0.25], ["Al", "16a", 0, 0, 0], ["O", "96h", 0.0276, 0.0526, 0.6467]], "relaxed_in": "r²SCAN", "starting_structure": "a calculated one from the Open Quantum Materials Database"}, "ground_state": {"method": "r²SCAN", "program": "dft", "energy_above_hull_meV_per_atom": 0, "band_gap_eV": 4.64, "magnetic_order": "none"}, "notes_on_the_results": {"notes": ["The gap with spin–orbit coupling is HSE06's, less the 0.01 eV that the coupling takes from the gap in r²SCAN on this structure."]}, "run_times": {"this_property": ["HSE06 single point with band energies (80 atoms, 2×2×2 k-mesh, bands at 1 k-point): 49 s on 32 vCPUs (Intel Xeon).", "r²SCAN+SOC single point with band energies (80 atoms, 3×3×3 k-mesh, with a search for the band edges over many further k-points): 57 s on 16 vCPUs (Intel Xeon).", "Together these used 41 vCPU-minutes.", "Of these, the runs added for a study of the band edges with spin–orbit coupling (methods run: r²SCAN+SOC) used 15 vCPU-minutes.", "A calculation may also rest on runs that weren't added for it."]}}